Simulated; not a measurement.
{"formula": "TlBa2PuF8", "space_group": "I-4m2", "property": "electric field gradients and quadrupole couplings", "method": {"name": "r²SCAN+U (U = 1 eV on Pu)", "program": "dft", "known_error": "In our tests on 74 crystals, none a known magnet or with a U, 83 quadrupole couplings lay typically 10% from the measured ones, but small ones can be far off, and in four salts with nearly degenerate d orbitals Fe's Mössbauer splittings were mostly 1.6 to 3 times too large."}, "notes": ["The gradients are for atoms at rest. Vzz is the tensor's principal value of largest size. A coupling is the size of eQVzz/h, for the isotope's tabulated quadrupole moment Q (Stone, IAEA, INDC(NDS)-0833, 2021). A site's number counts its element's sites in the structure's order.", "Spin–orbit coupling is left out, which can move the gradients at and beside Tl and Pu. In our tests it moved some heavy elements' by next to nothing, and Bi's in Bi₂Se₃ by over half.", "We haven't compared a gradient at Tl with measurement, so the known error doesn't cover it.", "The remaining notes are on the crystal's structure and ground state.", "With spin–orbit coupling a gap in r²SCAN+U is usually too narrow, so it needn't be nearer the real one than the gap without.", "r²SCAN+U can choose the wrong magnetic order, or give one to a crystal that really has none."], "caution": "The crystal's structure or ground state is in some doubt; see the notes after the results.", "structure": {"cell": {"a": 6.046, "c": 12.333}, "sites": [["Tl", "2a", 0, 0, 0], ["Ba", "2b", 0, 0, 0.5], ["Ba", "2c", 0, 0.5, 0.25], ["Pu", "2d", 0, 0.5, 0.75], ["F", "16j", 0.2237, 0.2591, 0.638]], "relaxed_in": "r²SCAN+U (U = 1 eV on Pu)", "starting_structure": "a calculated one from the Alexandria database"}, "values": {"sites": {"Tl": {"Vzz_1e21_V_per_m2": -3.14, "asymmetry": 0.01}, "Ba1": {"Vzz_1e21_V_per_m2": -8.89, "asymmetry": 0.09, "Vzz_axis": "along c", "isotope": "137Ba", "quadrupole_coupling_size_MHz": 50.7, "highest_NQR_line_MHz": 25.4}, "Ba2": {"Vzz_1e21_V_per_m2": 9.57, "asymmetry": 0.16, "Vzz_axis": "along c", "isotope": "137Ba", "quadrupole_coupling_size_MHz": 54.6, "highest_NQR_line_MHz": 27.4}, "Pu": {"Vzz_1e21_V_per_m2": null}, "F": {"Vzz_1e21_V_per_m2": 2.59, "asymmetry": 0.23}}}, "ground_state": {"method": "r²SCAN+U", "program": "dft", "energy_above_hull_meV_per_atom": 21, "magnetic_order": "ferromagnetic", "kind_of_order_is_decided_in_this_method": false}, "notes_on_the_results": {"notes": ["In 10²¹ V/m², Vzz comes out as −12.2 (asymmetry 0.25) at Pu. That isn't given as a value, since the f shell may be partly filled, and this calculation can't be relied on for which of its orbitals are filled.", "The gradients are those of the magnetic state, whose order, uneven filling of the orbitals or slight distortion can give a site a gradient or an asymmetry that the structure's symmetry forbids. Where it makes a site's atoms differ, the largest is given. Vzz runs from +2.31 to +2.59 at F. An NQR line leaves out the hyperfine field of that order, which would split it.", "The remaining notes are on the crystal's structure and ground state.", "The ground state's moments on plutonium are the spins alone, without the orbital moments that spin–orbit coupling brings. The real moments on plutonium, and their order, may be quite different, or they may vanish.", "The magnetic order is undecided, since the lowest states are too close to rank with confidence.", "An order of the f orbitals strains the crystal by up to 0.6% and shifts atoms by up to 0.03 Å, which is averaged out in the structure that is given.", "The electrons with a U may settle in several states, and this is the lowest that a search found in this cell."]}, "run_times": {"this_property": ["r²SCAN+U single point with electric field gradients (12 atoms, 192 k-points, spin-polarised): 49 s on 16 vCPUs (Intel Xeon)."]}}